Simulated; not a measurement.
{"formula": "Ba2RuIrSi2", "space_group": "P-4m2", "property": "Mössbauer parameters", "of": {"nucleus": "99Ru"}, "method": {"name": "r²SCAN+rVV10", "program": "dft", "known_error": "In our tests its isomer shifts missed 11 measured ones by 0.06 mm/s on average, of a range of 1.9."}, "notes": ["The parameters are for atoms at rest. Velocities are for the γ ray of 89.4 keV. The coupling is eQVzz, for the excited level's tabulated quadrupole moment Q of +231 mb (Stone, IAEA, INDC(NDS)-0833, 2021).", "The hyperfine field rests on the calculated magnetic order, leaves out its orbital and dipolar parts, which can be as large, and isn't given as a value. In our tests on two oxides, with parallel spins, it was 0.9 and 2.9 times the measured one.", "The isomer shift is against Ru metal, from the density at the nucleus by a straight line that is fitted to the measured shifts of 11 sites. Four of those are complex ions, which we calculated in salts of our own choice. We haven't compared this nucleus's calculated couplings with measured ones.", "Spin–orbit coupling is left out, which can move the gradients at and beside Ir. In our tests it moved some heavy elements' by next to nothing, and Bi's in Bi₂Se₃ by over half.", "The gradients are those of the magnetic state, whose order, uneven filling of the orbitals or slight distortion can give a site a gradient or an asymmetry that the structure's symmetry forbids.", "The remaining notes are on the crystal's structure and ground state.", "r²SCAN+rVV10 can give a metal moments that are too large, or that the real one lacks, and can choose the wrong order."], "values": {"sites": {"Ru": {"isomer_shift_mm_per_s": -0.35, "quadrupole_coupling_mm_per_s": 0.42, "Vzz_1e21_V_per_m2": 5.36, "asymmetry": 0, "Vzz_axis": "along c", "contact_hyperfine_field_T": null}}}, "structure": {"cell": {"a": 4.198, "c": 9.465}, "sites": [["Ba", "2g", 0, 0.5, 0.2906], ["Ru", "1a", 0, 0, 0], ["Ir", "1b", 0.5, 0.5, 0], ["Si", "2g", 0, 0.5, 0.8828]], "relaxed_in": "r²SCAN+rVV10", "starting_structure": "a calculated one from the Open Quantum Materials Database"}, "ground_state": {"method": "r²SCAN+rVV10", "program": "dft", "energy_above_hull_meV_per_atom": 0, "magnetic_order": "ferromagnetic", "kind_of_order_is_decided_in_this_method": false}, "notes_on_the_results": {"notes": ["At Ru the calculation gives a contact hyperfine field of −4.5 T, counted as positive along the crystal's net spin moment.", "By Löwdin's projections, Ru's d orbitals hold 7.55 electrons, and dxy + dx²−y² − (dxz + dyz)/2 − dz² is −0.28, with z along the axis of Vzz. These counts move charge from anions to cations, so they compare only between sites with like neighbours, and to about 0.03 electron. A positive imbalance makes Vzz more positive, but uneven p orbitals, which aren't counted, often outweigh it."]}, "run_times": {"this_property": ["r²SCAN+rVV10 single point with electric field gradients, 2 runs (6 atoms, spin-polarised): 38 s (1,152 k-points) and 65 s (2,352 k-points) on 16 vCPUs (AMD EPYC).", "r²SCAN+rVV10 single point (6 atoms, 576 k-points, spin-polarised): 82 s on 4 vCPUs (AMD EPYC).", "Together these used 33 vCPU-minutes."]}}